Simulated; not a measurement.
{"formula": "C18H18SiSn", "space_group": "P-1", "property": "band gap", "method": {"name": "HSE06, without phonons or spin–orbit coupling, but for the values that name the coupling", "program": "dft", "known_error": "In our tests on crystals of molecules or rare-gas atoms, HSE06's gap was 2 to 4.6 eV narrower than our G₀W₀'s and 3.8 narrower than one measured band gap, though 0.3 above one edge of absorption."}, "notes": ["HSE06's band edges were sought on its k-mesh, at points where the ground state's bands lie at or near their edges, and where its own levels pointed to a narrower gap. So a place that symmetry doesn't fix is usually taken from those bands, and is only rough.", "The change that spin–orbit coupling makes to the gap is from HSE06 made self-consistent with it.", "Coordinates of k are in the reciprocal axes of the conventional cell."], "values": {"band_gap_eV": 4.99, "gap_type": "indirect", "valence_top_at": "near k = (0.2, 0.45, 0.08)", "conduction_bottom_at": "Γ", "least_direct_gap_eV": 5.03, "least_direct_gap_at": "Γ", "band_gap_with_spin_orbit_eV": 4.99, "least_direct_gap_with_spin_orbit_eV": 5.02}, "structure": {"cell": {"a": 9.543, "b": 9.631, "c": 10.403, "alpha": 72.58, "beta": 64.66, "gamma": 73.9}, "sites": [["Sn", "2i", 0.1566, 0.2065, 0.0727], ["Si", "2i", 0.2839, 0.3877, 0.1087], ["C", "2i", 0.0931, 0.7192, 0.8345], ["C", "2i", 0.0927, 0.2208, 0.802], ["C", "2i", 0.126, 0.2123, 0.6602], ["C", "2i", 0.1528, 0.5863, 0.7859], ["C", "2i", 0.181, 0.9803, 0.3465], ["C", "2i", 0.1994, 0.8039, 0.8187], ["C", "2i", 0.213, 0.9927, 0.1995], ["C", "2i", 0.2122, 0.1829, 0.8566], ["C", "2i", 0.212, 0.8443, 0.4342], ["C", "2i", 0.2759, 0.7182, 0.3754], ["C", "2i", 0.2785, 0.8654, 0.1416], ["C", "2i", 0.2801, 0.1666, 0.5712], ["C", "2i", 0.3095, 0.729, 0.2292], ["C", "2i", 0.3145, 0.5389, 0.7224], ["C", "2i", 0.3608, 0.7563, 0.7562], ["C", "2i", 0.3663, 0.1353, 0.7663], ["C", "2i", 0.4, 0.1282, 0.6242], ["C", "2i", 0.4185, 0.6243, 0.7076], ["H", "2i", 0.0281, 0.7423, 0.1301], ["H", "2i", 0.0315, 0.2414, 0.6201], ["H", "2i", 0.0736, 0.5178, 0.7964], ["H", "2i", 0.1294, 0.0773, 0.3948], ["H", "2i", 0.1573, 0.9087, 0.8535], ["H", "2i", 0.1867, 0.8366, 0.548], ["H", "2i", 0.2327, 0.5444, 0.0478], ["H", "2i", 0.2324, 0.3709, 0.2691], ["H", "2i", 0.2996, 0.6123, 0.4441], ["H", "2i", 0.305, 0.8712, 0.0278], ["H", "2i", 0.3068, 0.1608, 0.4603], ["H", "2i", 0.3606, 0.6312, 0.1829], ["H", "2i", 0.3585, 0.4355, 0.685], ["H", "2i", 0.4414, 0.8235, 0.7447], ["H", "2i", 0.4582, 0.3524, 0.0485], ["H", "2i", 0.4622, 0.106, 0.8049], ["H", "2i", 0.4556, 0.4107, 0.3429], ["H", "2i", 0.4796, 0.9061, 0.4456]], "relaxed_in": "r²SCAN+rVV10", "starting_structure": "a measured one from the Crystallography Open Database"}, "ground_state": {"method": "r²SCAN+rVV10", "program": "dft", "energy_above_hull_meV_per_atom": 226, "band_gap_eV": 4.25, "band_gap_with_spin_orbit_eV": 4.25, "magnetic_order": "none"}, "run_times": {"this_property": ["HSE06 single point with band energies, 2 runs (76 atoms, 8 k-points): 19 s (bands at 2 k-points) and 22 s (bands at 5 k-points) on 32 vCPUs (AMD EPYC).", "HSE06+SOC single point with band energies (76 atoms, 8 k-points, bands at 2 k-points): 2.5 min on 32 vCPUs (AMD EPYC).", "Together these used 1.7 vCPU-hours."]}}